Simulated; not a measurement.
{"formula": "Cs3Pb2CuF9", "space_group": "C2/m", "property": "magnetic ground state among collinear orders", "method": {"name": "r²SCAN+U (U = 3 eV on Cu)", "program": "dft", "known_error": "It can choose the wrong order, or give one to a crystal that really has none, and on three antiferromagnets of divalent Cu in our tests, r²SCAN with a U made the strongest coupling 1.3 to 1.9 times the measured one. Its competing phases and elements may have used any of our builds. Put on one zero, their energies agreed within 0.13 meV per atom in nine of ten, but about one magnetic run in fifty ended in another state."}, "notes": ["The moments are spins alone, and a site's is that within a sphere whose radius is about 0.4 of its atom's shortest bond.", "A label such as F4 counts that element's sites, in the structure's order.", "The values with spin–orbit coupling rest on a further run, with no atom moved and the spins started along c. All the others leave it out.", "In our tests on five chlorides and bromides, the gap in r²SCAN with a U was up to 1.5 eV too narrow. We have tested no fluoride, whose gap may be several eV too narrow.", "Where Cu is beyond divalent, the gap and the moments can be false: r²SCAN with a U gave both to LaCuO₃, whose films are paramagnetic metals (Wang et al., arXiv:2504.07369, 2025).", "With a U, an order of the d orbitals can distort a crystal far more than it really does."], "caution": "Some of these results are doubtful; see the notes after them.", "structure": {"cell": {"a": 11.435, "b": 6.433, "c": 8.019, "beta": 93.18}, "sites": [["Cs", "2a", 0, 0, 0], ["Cs", "4i", 0.3309, 0, 0.6608], ["Pb", "4i", 0.3371, 0, 0.1854], ["Cu", "2c", 0, 0, 0.5], ["F", "2b", 0, 0.5, 0], ["F", "4e", 0.25, 0.25, 0], ["F", "4i", 0.1631, 0, 0.3284], ["F", "8j", 0.0752, 0.2118, 0.6388]], "relaxed_in": "r²SCAN+U (U = 3 eV on Cu)", "starting_structure": "a calculated one from the Alexandria database"}, "values": {"magnetic_order": "antiferromagnetic", "kind_of_order_is_decided_in_this_method": true, "net_moment_μB_per_formula_unit": 0.0, "site_moments_μB": {"Cu": [0.79, -0.79], "F4": [0.04, -0.04]}, "with_spin_orbit": {"sizes_of_spin_moments_μB": {"Cu": 0.79}}, "without_it_on_the_same_k_points": {"sizes_of_spin_moments_μB": {"Cu": 0.79}}, "list_of_orders": [{"order": "the ground state's order (spins opposed in all of the Cu–Cu pairs at 6.43 Å, half at 6.56 Å and all at 8.02 Å)", "energy_meV_per_magnetic_atom": -2.1}, {"order": "spins opposed in all of the Cu–Cu pairs at 6.43 Å, half at 6.56 Å and none at 8.02 Å", "energy_meV_per_magnetic_atom": -2.1}, {"order": "spins opposed in none of the Cu–Cu pairs at 6.43 Å, none at 6.56 Å and all at 8.02 Å", "energy_meV_per_magnetic_atom": -0.2}, {"order": "spins opposed in none of the Cu–Cu pairs at 6.43 Å, all at 6.56 Å and none at 8.02 Å", "energy_meV_per_magnetic_atom": -0.1}, {"order": "parallel spins", "energy_meV_per_magnetic_atom": 0}]}, "ground_state": {"method": "r²SCAN+U", "program": "dft", "energy_above_hull_meV_per_atom": 14}, "notes_on_the_results": {"notes": ["By their coarse meshes of k-points, the list's energies can be several meV off.", "The crystal's relaxation began in space group P-3m1 with 15 atoms in the primitive cell, and didn't keep that symmetry.", "Spins are opposed in all of the Cu–Cu pairs at 6.43 Å and in half at 6.56 Å. The spins form alternating (1 1 −1) layers, 4.7 Å apart. With its spins parallel, the net moment is 1.00 μB per formula unit, which counts the spin outside the spheres too.", "This is the lowest state found from seven collinear starts. The list's distances and energies, per Cu, are from rougher runs with fewer k-points, on the structure relaxed from parallel spins. With the full k-points, and relaxed only where that promised a gain, this state lies 2.1 meV per Cu below parallel spins. Relaxing this order promised next to no gain, so its structure is the one to which the parallel start relaxed. The list leaves out further states, from +0.1 up.", "The electrons with a U may settle in several states, and this is the lowest that a search found in this cell. The orbitals with a U have less symmetry than the starting structure, and the atoms were free to follow. A run that starts from free atoms' orbitals, with high parallel spins, ends instead in a metal. That lies 29 meV per atom above the lowest state that a search of the orbitals finds, with both on a starting guess that a learned potential had relaxed and DFT hadn't."]}}